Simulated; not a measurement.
{"formula": "CuOsCl6", "space_group": "C2/m", "property": "Bader charges", "method": {"name": "r²SCAN+U+rVV10 (U = 3 eV on Cu), with Bader's analysis of the density", "program": "our DFT code", "known_error": "In our tests on over 100 crystals, our DFT code's and VASP's mean charges of an element differed by 0.01 e in the median, and by about 0.3 e at most, in perchlorates, where our DFT code's match a calculation with all the electrons."}, "notes": ["A Bader charge is not an oxidation state: in a salt it's usually smaller, and in an alloy it also counts how the atoms share the space.", "Our own script averages the atoms' charges, and gives any maximum of the density on a bond between two like atoms of a non-metal or metalloid to those atoms.", "The values leave out spin–orbit coupling.", "The remaining notes are on the crystal's structure and ground state.", "The magnetic orders were compared without spin–orbit coupling, which is strong on Os, and can change which is lowest.", "r²SCAN+U+rVV10 can choose the wrong magnetic order, or give one to a crystal that really has none."], "caution": "The crystal's structure or ground state is in some doubt; see the notes after the results.", "structure": {"cell": {"a": 6.203, "b": 10.283, "c": 6.85, "beta": 123.38}, "sites": [["Cu", "2a", 0, 0, 0], ["Os", "2c", 0, 0, 0.5], ["Cl", "4i", 0.4384, 0, 0.7202], ["Cl", "8j", -0.0023, 0.1526, 0.7571]], "relaxed_in": "r²SCAN+U+rVV10 (U = 3 eV on Cu)", "starting_structure": "a calculated one from the Alexandria database"}, "values": {"mean_charges_e": {"Cu": 1.0, "Os": 1.5, "Cl": -0.42}, "mean_basin_volumes_Å3": {"Cu": 11.2, "Os": 13.9, "Cl": 26.2}}, "ground_state": {"method": "r²SCAN+U+rVV10", "program": "our DFT code", "energy_above_hull_meV_per_atom": 14, "magnetic_order": "antiferromagnetic"}, "notes_on_the_results": {"notes": ["The remaining notes are on the crystal's structure and ground state.", "The crystal has moments on Os, which has no U, and in our tests on such compounds so narrow a gap in r²SCAN+U+rVV10 was typically a seventh of HSE06's."]}, "run_times": {"this_property": ["Our DFT code, r²SCAN+U+rVV10 single point with Bader charges (16 atoms, 108 k-points, spin-polarised): 64 s on 16 vCPUs (Intel Xeon)."]}}